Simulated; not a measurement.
{"series": "A free film of TiO2, 6 layers of cations thick, with 4 in each, at its crystal's own lattice, doped with 1 × (1 Al for Ti and 1 interstitial H) in the cell", "what_changes": "the phase and its face", "about": "These values are gathered from the members' own records, and the series may have further members that aren't given here. A pair of members is compared in the methods that have both. The methods disagree on it if two put it in opposite orders, each by more than any stated margin, and it's otherwise too close to tell if one is within that margin. Signs are counted likewise. A percentage is null where the mean size is within the margin. Agreement between methods doesn't show that they're right.", "quantities": [{"quantity": "the segregation energy from the middle to the top layer, in eV for each atom of the first-named dopant", "methods_and_checks": ["Single points, in VASP unless another code is named, on r²SCAN+rVV10 structures that the learned potential PET-MAD searched, at 0 K with static nuclei. One-shot HSE06 is HSE06's energy and levels on r²SCAN+rVV10's orbitals, without self-consistency. Each member is in the lowest form that was found to keep its phase and its dopants' depth, and their sites in those needn't be alike. r²SCAN+rVV10's segregation energies, against 4 estimated from annealed surfaces (Y in ZrO2 and Al2O3, Ca in MgO and Mg in Al2O3): 143% off on average (our mark is 50%), and 3 are too large in size; 4 of 4 have the right sign. This missed our marks. Their trends across dopants, and the solution energies, are unchecked. A search with twice the effort, from another seed, found a lower form, by over 0.05 eV a cell, in 3 of 35 of the dopants' depths that keep their phase. The largest gain was 1.05 eV a cell, or 70% of their mean solution energy."], "members": [{"member": "anatase (I4₁/amd), (101)", "r²SCAN+rVV10": -0.415, "r²SCAN": -0.409, "PBEsol": -0.32, "LDA": -0.349, "one-shot HSE06": -0.469}, {"member": "rutile (P4₂/mnm), (110)", "r²SCAN+rVV10": -0.207, "r²SCAN": -0.206, "PBEsol": -0.103, "LDA": -0.048, "one-shot HSE06": -0.217}], "agreement": {"margin": 0.03, "all methods": {"on_each_member's_sign": {"agree": 2, "disagree": 0}, "on_each_pair's_order": {"agree": 1, "disagree": 0}}, "r²SCAN against r²SCAN+rVV10": {"on_each_member's_sign": {"agree": 2, "disagree": 0}, "on_each_pair's_order": {"agree": 1, "disagree": 0}, "mean_difference": 0.0035, "mean_absolute_difference_as_percent_of_the_mean_size": 1.1, "mean_absolute_difference_in_changes_between_members_as_percent_of_their_mean_size": 2.4}, "PBEsol against r²SCAN+rVV10": {"on_each_member's_sign": {"agree": 2, "disagree": 0}, "on_each_pair's_order": {"agree": 1, "disagree": 0}, "mean_difference": 0.0995, "mean_absolute_difference_as_percent_of_the_mean_size": 32.0, "mean_absolute_difference_in_changes_between_members_as_percent_of_their_mean_size": 4.3}, "LDA against r²SCAN+rVV10": {"on_each_member's_sign": {"agree": 2, "disagree": 0}, "on_each_pair's_order": {"agree": 1, "disagree": 0}, "mean_difference": 0.112, "mean_absolute_difference_as_percent_of_the_mean_size": 36.2, "mean_absolute_difference_in_changes_between_members_as_percent_of_their_mean_size": 44.7}, "one-shot HSE06 against r²SCAN+rVV10": {"on_each_member's_sign": {"agree": 2, "disagree": 0}, "on_each_pair's_order": {"agree": 1, "disagree": 0}, "mean_difference": -0.032, "mean_absolute_difference_as_percent_of_the_mean_size": 10.3, "mean_absolute_difference_in_changes_between_members_as_percent_of_their_mean_size": 21.2}}}, {"quantity": "the segregation energy from the middle to the second layer, in eV for each atom of the first-named dopant", "methods_and_checks": ["Single points, in VASP unless another code is named, on r²SCAN+rVV10 structures that the learned potential PET-MAD searched, at 0 K with static nuclei. One-shot HSE06 is HSE06's energy and levels on r²SCAN+rVV10's orbitals, without self-consistency. Each member is in the lowest form that was found to keep its phase and its dopants' depth, and their sites in those needn't be alike. r²SCAN+rVV10's segregation energies, against 4 estimated from annealed surfaces (Y in ZrO2 and Al2O3, Ca in MgO and Mg in Al2O3): 143% off on average (our mark is 50%), and 3 are too large in size; 4 of 4 have the right sign. This missed our marks. Their trends across dopants, and the solution energies, are unchecked. A search with twice the effort, from another seed, found a lower form, by over 0.05 eV a cell, in 3 of 35 of the dopants' depths that keep their phase. The largest gain was 1.05 eV a cell, or 70% of their mean solution energy."], "members": [{"member": "anatase (I4₁/amd), (101)", "r²SCAN+rVV10": -0.09, "r²SCAN": -0.096, "PBEsol": -0.1, "LDA": -0.085, "one-shot HSE06": -0.102}, {"member": "rutile (P4₂/mnm), (110)", "r²SCAN+rVV10": -0.173, "r²SCAN": -0.175, "PBEsol": -0.159, "LDA": -0.161, "one-shot HSE06": -0.181}], "agreement": {"margin": 0.03, "all methods": {"on_each_member's_sign": {"agree": 2, "disagree": 0}, "on_each_pair's_order": {"agree": 1, "disagree": 0}}, "r²SCAN against r²SCAN+rVV10": {"on_each_member's_sign": {"agree": 2, "disagree": 0}, "on_each_pair's_order": {"agree": 1, "disagree": 0}, "mean_difference": -0.004, "mean_absolute_difference_as_percent_of_the_mean_size": 3.0, "mean_absolute_difference_in_changes_between_members_as_percent_of_their_mean_size": 4.8}, "PBEsol against r²SCAN+rVV10": {"on_each_member's_sign": {"agree": 2, "disagree": 0}, "on_each_pair's_order": {"agree": 1, "disagree": 0}, "mean_difference": 0.002, "mean_absolute_difference_as_percent_of_the_mean_size": 9.1, "mean_absolute_difference_in_changes_between_members_as_percent_of_their_mean_size": 28.9}, "LDA against r²SCAN+rVV10": {"on_each_member's_sign": {"agree": 2, "disagree": 0}, "on_each_pair's_order": {"agree": 1, "disagree": 0}, "mean_difference": 0.0085, "mean_absolute_difference_as_percent_of_the_mean_size": 6.5, "mean_absolute_difference_in_changes_between_members_as_percent_of_their_mean_size": 8.4}, "one-shot HSE06 against r²SCAN+rVV10": {"on_each_member's_sign": {"agree": 2, "disagree": 0}, "on_each_pair's_order": {"agree": 1, "disagree": 0}, "mean_difference": -0.01, "mean_absolute_difference_as_percent_of_the_mean_size": 7.6, "mean_absolute_difference_in_changes_between_members_as_percent_of_their_mean_size": 4.8}}}, {"quantity": "the segregation energy from the second to the top layer, in eV for each atom of the first-named dopant", "methods_and_checks": ["Single points, in VASP unless another code is named, on r²SCAN+rVV10 structures that the learned potential PET-MAD searched, at 0 K with static nuclei. One-shot HSE06 is HSE06's energy and levels on r²SCAN+rVV10's orbitals, without self-consistency. Each member is in the lowest form that was found to keep its phase and its dopants' depth, and their sites in those needn't be alike. r²SCAN+rVV10's segregation energies, against 4 estimated from annealed surfaces (Y in ZrO2 and Al2O3, Ca in MgO and Mg in Al2O3): 143% off on average (our mark is 50%), and 3 are too large in size; 4 of 4 have the right sign. This missed our marks. Their trends across dopants, and the solution energies, are unchecked. A search with twice the effort, from another seed, found a lower form, by over 0.05 eV a cell, in 3 of 35 of the dopants' depths that keep their phase. The largest gain was 1.05 eV a cell, or 70% of their mean solution energy."], "members": [{"member": "anatase (I4₁/amd), (101)", "r²SCAN+rVV10": -0.325, "r²SCAN": -0.312, "PBEsol": -0.221, "LDA": -0.264, "one-shot HSE06": -0.367}, {"member": "rutile (P4₂/mnm), (110)", "r²SCAN+rVV10": -0.033, "r²SCAN": -0.031, "PBEsol": 0.057, "LDA": 0.113, "one-shot HSE06": -0.036}], "agreement": {"margin": 0.03, "all methods": {"on_each_member's_sign": {"agree": 1, "disagree": 1}, "on_each_pair's_order": {"agree": 1, "disagree": 0}}, "r²SCAN against r²SCAN+rVV10": {"on_each_member's_sign": {"agree": 2, "disagree": 0}, "on_each_pair's_order": {"agree": 1, "disagree": 0}, "mean_difference": 0.0075, "mean_absolute_difference_as_percent_of_the_mean_size": 4.2, "mean_absolute_difference_in_changes_between_members_as_percent_of_their_mean_size": 3.8}, "PBEsol against r²SCAN+rVV10": {"on_each_member's_sign": {"agree": 1, "disagree": 1}, "on_each_pair's_order": {"agree": 1, "disagree": 0}, "mean_difference": 0.097, "mean_absolute_difference_as_percent_of_the_mean_size": 54.2, "mean_absolute_difference_in_changes_between_members_as_percent_of_their_mean_size": 4.8}, "LDA against r²SCAN+rVV10": {"on_each_member's_sign": {"agree": 1, "disagree": 1}, "on_each_pair's_order": {"agree": 1, "disagree": 0}, "mean_difference": 0.104, "mean_absolute_difference_as_percent_of_the_mean_size": 57.8, "mean_absolute_difference_in_changes_between_members_as_percent_of_their_mean_size": 29.1}, "one-shot HSE06 against r²SCAN+rVV10": {"on_each_member's_sign": {"agree": 2, "disagree": 0}, "on_each_pair's_order": {"agree": 1, "disagree": 0}, "mean_difference": -0.0225, "mean_absolute_difference_as_percent_of_the_mean_size": 12.6, "mean_absolute_difference_in_changes_between_members_as_percent_of_their_mean_size": 13.4}}}, {"quantity": "the solution energy in the middle, against the dopants' and the host's own compounds and free H2O at 0 K, in eV for each atom of the first-named dopant", "methods_and_checks": ["Single points, in VASP unless another code is named, on r²SCAN+rVV10 structures that the learned potential PET-MAD searched, at 0 K with static nuclei. One-shot HSE06 is HSE06's energy and levels on r²SCAN+rVV10's orbitals, without self-consistency. Each member is in the lowest form that was found to keep its phase and its dopants' depth, and their sites in those needn't be alike. r²SCAN+rVV10's segregation energies, against 4 estimated from annealed surfaces (Y in ZrO2 and Al2O3, Ca in MgO and Mg in Al2O3): 143% off on average (our mark is 50%), and 3 are too large in size; 4 of 4 have the right sign. This missed our marks. Their trends across dopants, and the solution energies, are unchecked. A search with twice the effort, from another seed, found a lower form, by over 0.05 eV a cell, in 3 of 35 of the dopants' depths that keep their phase. The largest gain was 1.05 eV a cell, or 70% of their mean solution energy."], "members": [{"member": "anatase (I4₁/amd), (101)", "r²SCAN+rVV10": 0.064, "r²SCAN": 0.127, "PBEsol": 0.154, "LDA": 0.009, "one-shot HSE06": 0.296}, {"member": "rutile (P4₂/mnm), (110)", "r²SCAN+rVV10": -0.016, "r²SCAN": 0.065, "PBEsol": 0.044, "LDA": -0.179, "one-shot HSE06": 0.204}], "agreement": {"margin": 0.03, "all methods": {"on_each_member's_sign": {"agree": 0, "disagree": 1, "too_close_to_tell": 1}, "on_each_pair's_order": {"agree": 1, "disagree": 0}}, "r²SCAN against r²SCAN+rVV10": {"on_each_member's_sign": {"agree": 1, "disagree": 0, "too_close_to_tell": 1}, "on_each_pair's_order": {"agree": 1, "disagree": 0}, "mean_difference": 0.072, "mean_absolute_difference_as_percent_of_the_mean_size": 180.0, "mean_absolute_difference_in_changes_between_members_as_percent_of_their_mean_size": 22.5}, "PBEsol against r²SCAN+rVV10": {"on_each_member's_sign": {"agree": 1, "disagree": 0, "too_close_to_tell": 1}, "on_each_pair's_order": {"agree": 1, "disagree": 0}, "mean_difference": 0.075, "mean_absolute_difference_as_percent_of_the_mean_size": 187.5, "mean_absolute_difference_in_changes_between_members_as_percent_of_their_mean_size": 37.5}, "LDA against r²SCAN+rVV10": {"on_each_member's_sign": {"agree": 0, "disagree": 0, "too_close_to_tell": 2}, "on_each_pair's_order": {"agree": 1, "disagree": 0}, "mean_difference": -0.109, "mean_absolute_difference_as_percent_of_the_mean_size": 272.5, "mean_absolute_difference_in_changes_between_members_as_percent_of_their_mean_size": 135.0}, "one-shot HSE06 against r²SCAN+rVV10": {"on_each_member's_sign": {"agree": 1, "disagree": 0, "too_close_to_tell": 1}, "on_each_pair's_order": {"agree": 1, "disagree": 0}, "mean_difference": 0.226, "mean_absolute_difference_as_percent_of_the_mean_size": 565.0, "mean_absolute_difference_in_changes_between_members_as_percent_of_their_mean_size": 15.0}}}, {"quantity": "the solution energy in the top layer, against the dopants' and the host's own compounds and free H2O at 0 K, in eV for each atom of the first-named dopant", "methods_and_checks": ["Single points, in VASP unless another code is named, on r²SCAN+rVV10 structures that the learned potential PET-MAD searched, at 0 K with static nuclei. One-shot HSE06 is HSE06's energy and levels on r²SCAN+rVV10's orbitals, without self-consistency. Each member is in the lowest form that was found to keep its phase and its dopants' depth, and their sites in those needn't be alike. r²SCAN+rVV10's segregation energies, against 4 estimated from annealed surfaces (Y in ZrO2 and Al2O3, Ca in MgO and Mg in Al2O3): 143% off on average (our mark is 50%), and 3 are too large in size; 4 of 4 have the right sign. This missed our marks. Their trends across dopants, and the solution energies, are unchecked. A search with twice the effort, from another seed, found a lower form, by over 0.05 eV a cell, in 3 of 35 of the dopants' depths that keep their phase. The largest gain was 1.05 eV a cell, or 70% of their mean solution energy."], "members": [{"member": "anatase (I4₁/amd), (101)", "r²SCAN+rVV10": -0.35, "r²SCAN": -0.282, "PBEsol": -0.166, "LDA": -0.339, "one-shot HSE06": -0.173}, {"member": "rutile (P4₂/mnm), (110)", "r²SCAN+rVV10": -0.223, "r²SCAN": -0.141, "PBEsol": -0.058, "LDA": -0.227, "one-shot HSE06": -0.012}], "agreement": {"margin": 0.03, "all methods": {"on_each_member's_sign": {"agree": 1, "disagree": 0, "too_close_to_tell": 1}, "on_each_pair's_order": {"agree": 1, "disagree": 0}}, "r²SCAN against r²SCAN+rVV10": {"on_each_member's_sign": {"agree": 2, "disagree": 0}, "on_each_pair's_order": {"agree": 1, "disagree": 0}, "mean_difference": 0.075, "mean_absolute_difference_as_percent_of_the_mean_size": 26.2, "mean_absolute_difference_in_changes_between_members_as_percent_of_their_mean_size": 11.0}, "PBEsol against r²SCAN+rVV10": {"on_each_member's_sign": {"agree": 2, "disagree": 0}, "on_each_pair's_order": {"agree": 1, "disagree": 0}, "mean_difference": 0.174, "mean_absolute_difference_as_percent_of_the_mean_size": 60.9, "mean_absolute_difference_in_changes_between_members_as_percent_of_their_mean_size": 15.0}, "LDA against r²SCAN+rVV10": {"on_each_member's_sign": {"agree": 2, "disagree": 0}, "on_each_pair's_order": {"agree": 1, "disagree": 0}, "mean_difference": 0.0035, "mean_absolute_difference_as_percent_of_the_mean_size": 2.6, "mean_absolute_difference_in_changes_between_members_as_percent_of_their_mean_size": 11.8}, "one-shot HSE06 against r²SCAN+rVV10": {"on_each_member's_sign": {"agree": 1, "disagree": 0, "too_close_to_tell": 1}, "on_each_pair's_order": {"agree": 1, "disagree": 0}, "mean_difference": 0.194, "mean_absolute_difference_as_percent_of_the_mean_size": 67.7, "mean_absolute_difference_in_changes_between_members_as_percent_of_their_mean_size": 26.8}}}, {"quantity": "the change in the top's vacuum level over the bottom's, with the dopants in the top layer, in eV", "methods_and_checks": ["Single points, in VASP unless another code is named, on r²SCAN+rVV10 structures that the learned potential PET-MAD searched, at 0 K with static nuclei. One-shot HSE06 is HSE06's energy and levels on r²SCAN+rVV10's orbitals, without self-consistency. Each member is in the lowest form that was found to keep its phase and its dopants' depth, and their sites in those needn't be alike. It hasn't been checked against measurements. A search with twice the effort, from another seed, found a lower form, by over 0.05 eV a cell, in 3 of 35 of the dopants' depths that keep their phase. The largest gain was 1.05 eV a cell, or 70% of their mean solution energy. A doped film often has several nearly tied forms, and which is lowest can change the vacuum's step by 1 eV, or as much as its whole size."], "members": [{"member": "anatase (I4₁/amd), (101)", "r²SCAN+rVV10": -0.56, "r²SCAN": -0.56, "PBEsol": -0.56, "LDA": -0.58}, {"member": "rutile (P4₂/mnm), (110)", "r²SCAN+rVV10": -0.87, "r²SCAN": -0.87, "PBEsol": -0.85, "LDA": -0.87}], "agreement": {"margin": 0.05, "all methods": {"on_each_member's_sign": {"agree": 2, "disagree": 0}, "on_each_pair's_order": {"agree": 1, "disagree": 0}}, "r²SCAN against r²SCAN+rVV10": {"on_each_member's_sign": {"agree": 2, "disagree": 0}, "on_each_pair's_order": {"agree": 1, "disagree": 0}, "mean_difference": 0.0, "mean_absolute_difference_as_percent_of_the_mean_size": 0.0, "mean_absolute_difference_in_changes_between_members_as_percent_of_their_mean_size": 0.0}, "PBEsol against r²SCAN+rVV10": {"on_each_member's_sign": {"agree": 2, "disagree": 0}, "on_each_pair's_order": {"agree": 1, "disagree": 0}, "mean_difference": 0.01, "mean_absolute_difference_as_percent_of_the_mean_size": 1.4, "mean_absolute_difference_in_changes_between_members_as_percent_of_their_mean_size": 6.5}, "LDA against r²SCAN+rVV10": {"on_each_member's_sign": {"agree": 2, "disagree": 0}, "on_each_pair's_order": {"agree": 1, "disagree": 0}, "mean_difference": -0.01, "mean_absolute_difference_as_percent_of_the_mean_size": 1.4, "mean_absolute_difference_in_changes_between_members_as_percent_of_their_mean_size": 6.5}}}]}